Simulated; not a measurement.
{"formula": "Sr2VN3", "space_group": "C2/c", "property": "elastic stiffness", "method": {"name": "r²SCAN, from the stresses under small strains with the atoms relaxed, at 0 K", "program": "dft", "known_error": "In our tests of r²SCAN on semiconductors and insulators without moments, the bulk modulus was typically 6% from the measured one (167 crystals), and the shear modulus 4%, mostly too high (57)."}, "notes": ["The remaining notes are on the crystal's structure and ground state.", "The gap in r²SCAN is typically 20 to 30% too narrow, by our tests."], "caution": "Some of these results are doubtful; see the notes after them.", "structure": {"cell": {"a": 5.703, "b": 10.987, "c": 12.296, "beta": 90.75}, "sites": [["Sr", "8f", 0.2456, 0.1109, 0.4228], ["Sr", "8f", 0.2464, 0.1973, 0.8539], ["V", "8f", 0.2449, 0.4978, 0.3359], ["N", "4e", 0, 0.0237, 0.25], ["N", "4e", 0, 0.5516, 0.25], ["N", "8f", 0.2239, 0.3399, 0.3666], ["N", "8f", 0.2394, 0.0894, 0.0467]], "relaxed_in": "r²SCAN", "starting_structure": "a calculated one from the Materials Project"}, "values": {"bulk_modulus_GPa": null, "shear_modulus_GPa": null, "young_modulus_GPa": null, "poisson_ratio": null, "elastically_stable": null, "elastic_constants_GPa": null, "density_g_per_cm3": 4.62}, "ground_state": {"method": "r²SCAN", "program": "dft", "energy_above_hull_meV_per_atom": 0, "magnetic_order": "none"}, "notes_on_the_results": {"notes": ["A strain of about 1% moves atoms by up to 0.23 Å, too far for the stresses to be taken as linear in it, so there are no reliable elastic constants. The crystal is very soft along that motion, or unstable. Atoms of the site N3, counting that element's sites in the structure's order, move furthest, one of them roughly along a, under the strain ε₅ = +1.5%, ε₆ = −1.5% (x along a and y in the plane of a and b).", "A linear fit to the stresses all the same gives, in GPa, C₁₁ = 169, C₁₂ = 38.8, C₁₃ = 49.6, C₂₂ = 162, C₂₃ = 49.9, C₃₃ = 198, C₄₄ = 43.5, C₅₅ = 17.8, C₆₆ = 23.2, C₁₅ = −6.5, C₂₅ = −17.9, C₃₅ = −10.4, C₄₆ = −1.8 (atoms relaxed under strains of about 1%, x along a and y in the plane of a and b). Hill's mean of those gives a bulk modulus of 84.9 GPa and a shear modulus of 36.9 GPa. These numbers may be far off, and don't count as results."]}, "run_times": {"this_property": ["r²SCAN relaxation in a fixed cell for the elastic constants, 7 runs (24 atoms, 60 k-points): from 51 s (6 steps) to 4.4 min (5 steps) on 4 vCPUs, summing to 13 min.", "r²SCAN relaxation in a fixed cell for the elastic constants (24 atoms, 60 k-points, 6 steps): 18 s on 16 vCPUs (AMD EPYC).", "Together these used 56 vCPU-minutes."]}}